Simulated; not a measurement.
{"material": "amorphous Si₆₀Ca₂₉Mg₁₁ oxynitride with 53% N", "family": "silicate glasses and oxynitrides", "design": {"base": "Si", "second": "Ca", "second_percent": 29, "third": "Mg", "third_percent": 11, "fourth": null, "fourth_percent": 0, "nitrogen": 53}, "nominal_atomic_percent": {"Ca": 12.8, "Mg": 4.86, "N": 29.6, "O": 26.25, "Si": 26.49}, "method": "The learned potential PET-MAD-S 1.6 cooled 6 melts of about 102 atoms (starting temperature 3600 to 4200 K) at 79 to 93 K/ps, with its pressure corrected to DFT's, to 45% of their starting temperature, and then to 300 K in a few ps. r²SCAN+rVV10 then relaxed each glass's atoms and volume at 0 K. Springs kept the hot anions from pairing. So fast a quench leaves more disorder than a real glass has, and the composition may really crystallise or unmix. VASP then calculated the cells in r²SCAN+rVV10 at one k-point, without spin. A cell counts as relaxed if no force is over 0.15 eV/Å. A learned potential proposes how the ions follow a strain or a field, and directions in which it slides are pinned. That can leave one cell's modulus a fifth too high. The moduli are Voigt's averages, an upper bound. Neighbours are counted within 1.32 times the cation's usual distance to its three nearest anions, and their means are over the cations. The mean bond length averages each kind of bond's median. The formation energy is from the elements' crystals and molecules, whose runs had their own cutoff and k-meshes, with no correction. The electrons' responses are plain r²SCAN's. The spectrum is of independent electrons on a finer mesh, with the empty bands raised by HSE06's shift. Tauc's line is fitted where α is 30,000 to 200,000 per cm, and no gap is given where it ends well below the cells' lowest transitions. The index is at 633 nm, from ε∞ in a finite field, with that spectrum's dispersion.", "check_against_measurements": {"summary": "Against measurements on dense films and bulk glasses of oxides and oxynitrides, this method's mean error, and its root-mean-square error in a change, were: density 1% low and 5% (45 cases); Young's modulus 18% low and 21% (29 cases); index 1% high and 3% (34 cases); dielectric constant κ 3% low and 37% (76 cases); Tauc gap 13% low and 23% (31 cases, and 1 with no value). Over amorphous materials of all sorts, they were 1% high and 2% for 50 bond lengths, and 1% high and 13% for 53 coordination numbers. No formation energy or thermal conductivity was compared.", "properties": {"density": {"bar": "met", "least_change_taken_as_resolved": "12%"}, "Young's modulus": {"bar": "missed, with an error in a change of 21% (23% among films), against a bar of 11% and 64% for predicting no change", "least_change_taken_as_resolved": "26%"}, "refractive index": {"bar": "missed, with an error in a change of 4.1% among films, against a bar of 3.5% and 19% for predicting no change", "least_change_taken_as_resolved": "7%"}, "dielectric constant κ": {"bar": "missed, with an error in a change of 37% (45% among films), against a bar of 15% and 90% for predicting no change", "least_change_taken_as_resolved": "45%"}, "Tauc gap": {"bar": "missed, with an error in a change of 23%, against a bar of 9% and 39% for predicting no change", "least_change_taken_as_resolved": "26%"}, "mean bond length": {"bar": "missed, with an error in a change of 2.7% among films, against a bar of 2% and 22% for predicting no change", "least_change_taken_as_resolved": "4%"}, "mean coordination number": {"bar": "missed, with an error in a change of 13% (15% among films), against a bar of 10% and 69% for predicting no change", "least_change_taken_as_resolved": "17%"}}}, "density_g_per_cm3": {"mean": 2.905, "standard_error": 0.016, "cells": 6}, "youngs_modulus_gpa": {"mean": 123.914, "standard_error": 3.664, "cells": 6}, "refractive_index": {"mean": 1.844, "standard_error": 0.008, "cells": 4}, "static_dielectric_constant": {"mean": 10.112, "standard_error": 0.413, "cells": 4}, "tauc_gap_ev": {"mean": 4.822, "standard_error": 0.128, "cells": 4}, "mean_coordination": {"mean": 4.643, "standard_error": 0.024, "cells": 6}, "mean_bond_length_angstrom": {"mean": 2.024, "standard_error": 0.006, "cells": 6}, "formation_energy_ev_per_atom": {"mean": -2.107, "standard_error": 0.01, "cells": 6}, "reuss_lower_bound_on_youngs_modulus_gpa": 113.026, "neighbours": {"Ca": {"N": {"number": 2.795, "median_distance_angstrom": 2.522}, "O": {"number": 3.218, "median_distance_angstrom": 2.398}}, "Mg": {"N": {"number": 2.533, "median_distance_angstrom": 2.132}, "O": {"number": 2.033, "median_distance_angstrom": 2.025}}, "N": {"Ca": {"number": 1.211, "median_distance_angstrom": 2.522}, "Mg": {"number": 0.422, "median_distance_angstrom": 2.132}, "Si": {"number": 2.244, "median_distance_angstrom": 1.714}}, "O": {"Ca": {"number": 1.569, "median_distance_angstrom": 2.398}, "Mg": {"number": 0.381, "median_distance_angstrom": 2.025}, "Si": {"number": 1.494, "median_distance_angstrom": 1.664}}, "Si": {"N": {"number": 2.509, "median_distance_angstrom": 1.714}, "O": {"number": 1.484, "median_distance_angstrom": 1.664}}}, "spectrum": {"note": "Near and below the gap it includes the defect states that so fast a quench leaves.", "photon_energy_ev": [3.8, 4.3, 4.8, 5.3, 5.8, 6.3, 6.8, 7.3, 7.8], "epsilon_2": [0.003, 0.014, 0.06, 0.172, 0.426, 0.804, 1.385, 2.052, 2.673]}, "notes_on_the_results": {"remarks": ["HSE06's highest filled and lowest empty levels at Γ, which may be a defect's, lie 3.90, 4.36, 3.65, 4.22 eV apart in the cells. It puts the six levels on each side of the gap 0.97 eV further apart, on average, than r²SCAN does.", "Tauc's line is fitted to the cells' mean r²SCAN spectrum of independent electrons, raised by that much, where α is 30,000 to 200,000 cm⁻¹. α first reaches 10,000 cm⁻¹ at 4.90 eV and 100,000 cm⁻¹ at 6.20 eV.", "The cells' own indices are 1.858, 1.824, 1.840, 1.854, and those cells' mean density is 2.888 g/cm³."]}, "run_times": ["melt and quench on the learned potential PET-MAD-S 1.6 (with VASP's single points, to correct its pressure), 6 runs (99 to 102 atoms): 7,557 to 8,608 s each on 4 vCPUs (AMD EPYC).", "r²SCAN+rVV10 relaxation in VASP, 6 runs (99 to 102 atoms): 465 to 1,894 s each on 16 vCPUs (AMD EPYC, Intel Xeon).", "r²SCAN response to a field in VASP, 4 runs (99 to 102 atoms): 676 to 1,509 s each on 16 vCPUs (AMD EPYC, Intel Xeon).", "r²SCAN+rVV10 force constants in VASP, 4 runs (99 to 102 atoms): 393 to 797 s each on 16 vCPUs (AMD EPYC, Intel Xeon).", "r²SCAN+rVV10 elastic constants in VASP, 6 runs (99 to 102 atoms): 664 to 1,036 s each on 16 vCPUs (AMD EPYC, Intel Xeon).", "HSE06 levels in VASP, 4 runs (99 to 102 atoms): 161 to 203 s each on 16 vCPUs (AMD EPYC).", "r²SCAN optical spectrum in VASP, 4 runs (99 to 102 atoms): 392 to 840 s each on 16 vCPUs (AMD EPYC, Intel Xeon)."]}